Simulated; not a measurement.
{"formula": "Li5Ni4MnO10", "space_group": "P-1", "property": "electric field gradients and quadrupole couplings", "method": {"name": "r²SCAN+U (U = 2.4 eV on Ni and 1.7 eV on Mn)", "program": "our DFT code", "known_error": "In our tests on 74 crystals, none a known magnet or with a U, 83 quadrupole couplings lay typically 10% from the measured ones, but small ones can be far off, and in four salts with nearly degenerate d orbitals Fe's Mössbauer splittings were mostly 1.6 to 3 times too large."}, "notes": ["The gradients are for atoms at rest. Vzz is the tensor's principal value of largest size. A coupling is the size of eQVzz/h, for the isotope's tabulated quadrupole moment Q (Stone, IAEA, INDC(NDS)-0833, 2021). A site's number counts its element's sites in the structure's order.", "The gradient at Ni1, Ni2, Ni3 and Ni4 is less sure than the known error says. In our repeats of gradients over 0.3 × 10²¹ V/m² that passed our other checks, our DFT code's and VASP's sizes differed by over a quarter at 17 of 48 sites of Ni and 12 of 44 of Ir, against 4% of all others.", "The gradients are those of the magnetic state, whose order, uneven filling of the orbitals or slight distortion can give a site a gradient or an asymmetry that the structure's symmetry forbids. Where it makes a site's atoms differ, the largest is given. An NQR line leaves out the hyperfine field of that order, which would split it.", "The remaining notes are on the crystal's structure and ground state.", "In our tests on oxides, the gap in r²SCAN with a U missed measured ones by 0.5 eV on average, and was about as often too wide as too narrow.", "r²SCAN+U can choose the wrong magnetic order, or give one to a crystal that really has none.", "With a U, an order of the d orbitals can distort a crystal far more than it really does."], "caution": "Some of these results are doubtful; see the notes after them.", "structure": {"cell": {"a": 5.758, "b": 7.651, "c": 9.92, "alpha": 72.09, "beta": 74.98, "gamma": 55.25}, "sites": [["Li", "2i", 0.2429, 0.4052, 0.3957], ["Li", "2i", 0.2473, 0.2077, 0.1907], ["Li", "2i", 0.2566, 0.5924, 0.6081], ["Li", "2i", 0.2574, 0.7906, 0.8091], ["Li", "2i", 0.2617, 0.0026, 0.9943], ["Ni", "2i", 0.2436, 0.596, 0.1005], ["Ni", "2i", 0.246, 0.7974, 0.2969], ["Ni", "2i", 0.2531, 0.2048, 0.7017], ["Ni", "2i", 0.2545, 0.4045, 0.8986], ["Mn", "2i", 0.2517, 0.0004, 0.4999], ["O", "2i", 0.0125, 0.9074, 0.6302], ["O", "2i", 0.0179, 0.1249, 0.8405], ["O", "2i", 0.0212, 0.499, 0.7589], ["O", "2i", 0.0234, 0.6815, 0.9554], ["O", "2i", 0.0296, 0.2739, 0.5546], ["O", "2i", 0.4741, 0.5046, 0.2409], ["O", "2i", 0.4823, 0.3166, 0.0414], ["O", "2i", 0.4851, 0.1239, 0.8445], ["O", "2i", 0.4901, 0.0914, 0.3676], ["O", "2i", 0.4976, 0.7251, 0.443]], "relaxed_in": "r²SCAN+U (U = 2.4 eV on Ni and 1.7 eV on Mn)", "starting_structure": "a calculated one from the Materials Project"}, "values": {"sites": {"Li1": {"Vzz_1e21_V_per_m2": -0.085, "asymmetry": 0.61, "isotope": "7Li", "quadrupole_coupling_size_MHz": 0.083, "highest_NQR_line_MHz": 0.044}, "Li2": {"Vzz_1e21_V_per_m2": -0.086, "asymmetry": 0.54, "isotope": "7Li", "quadrupole_coupling_size_MHz": 0.083, "highest_NQR_line_MHz": 0.044}, "Li3": {"Vzz_1e21_V_per_m2": 0.051, "asymmetry": 0.73, "isotope": "7Li", "quadrupole_coupling_size_MHz": 0.05, "highest_NQR_line_MHz": 0.027}, "Li4": {"Vzz_1e21_V_per_m2": -0.084, "asymmetry": 0.57, "isotope": "7Li", "quadrupole_coupling_size_MHz": 0.081, "highest_NQR_line_MHz": 0.043}, "Li5": {"Vzz_1e21_V_per_m2": -0.102, "asymmetry": 0.34, "isotope": "7Li", "quadrupole_coupling_size_MHz": 0.099, "highest_NQR_line_MHz": 0.05}, "Ni1": {"Vzz_1e21_V_per_m2": -5.42, "asymmetry": 0.62, "isotope": "61Ni", "quadrupole_coupling_size_MHz": 21.2, "highest_NQR_line_MHz": 11.3}, "Ni2": {"Vzz_1e21_V_per_m2": 1.08, "asymmetry": 0.86, "isotope": "61Ni", "quadrupole_coupling_size_MHz": 4.24, "highest_NQR_line_MHz": 2.37}, "Ni3": {"Vzz_1e21_V_per_m2": -6.76, "asymmetry": 0.44, "isotope": "61Ni", "quadrupole_coupling_size_MHz": 26.5, "highest_NQR_line_MHz": 13.7}, "Ni4": {"Vzz_1e21_V_per_m2": -5.84, "asymmetry": 0.34, "isotope": "61Ni", "quadrupole_coupling_size_MHz": 22.9, "highest_NQR_line_MHz": 11.7}, "Mn": {"Vzz_1e21_V_per_m2": -2.68, "asymmetry": 0.81, "Vzz_axis": "towards a neighbouring O", "isotope": "55Mn", "quadrupole_coupling_size_MHz": 21.4, "highest_NQR_line_MHz": 5.83}, "O1": {"Vzz_1e21_V_per_m2": -5.51, "asymmetry": 0.6, "isotope": "17O", "quadrupole_coupling_size_MHz": 3.41, "highest_NQR_line_MHz": 0.964}, "O2": {"Vzz_1e21_V_per_m2": -6.95, "asymmetry": 0.91, "isotope": "17O", "quadrupole_coupling_size_MHz": 4.3, "highest_NQR_line_MHz": 1.16}, "O3": {"Vzz_1e21_V_per_m2": 6.46, "asymmetry": 0.18, "isotope": "17O", "quadrupole_coupling_size_MHz": 4.0, "highest_NQR_line_MHz": 1.19}, "O4": {"Vzz_1e21_V_per_m2": -5.82, "asymmetry": 0.38, "isotope": "17O", "quadrupole_coupling_size_MHz": 3.6, "highest_NQR_line_MHz": 1.05}, "O5": {"Vzz_1e21_V_per_m2": -5.59, "asymmetry": 0.67, "isotope": "17O", "quadrupole_coupling_size_MHz": 3.46, "highest_NQR_line_MHz": 0.967}, "O6": {"Vzz_1e21_V_per_m2": 7.35, "asymmetry": 0.11, "isotope": "17O", "quadrupole_coupling_size_MHz": 4.55, "highest_NQR_line_MHz": 1.36}, "O7": {"Vzz_1e21_V_per_m2": -4.94, "asymmetry": 0.49, "isotope": "17O", "quadrupole_coupling_size_MHz": 3.06, "highest_NQR_line_MHz": 0.879}, "O8": {"Vzz_1e21_V_per_m2": -6.15, "asymmetry": 0.45, "isotope": "17O", "quadrupole_coupling_size_MHz": 3.81, "highest_NQR_line_MHz": 1.1}, "O9": {"Vzz_1e21_V_per_m2": -5.88, "asymmetry": 0.45, "isotope": "17O", "quadrupole_coupling_size_MHz": 3.64, "highest_NQR_line_MHz": 1.05}, "O10": {"Vzz_1e21_V_per_m2": -5.57, "asymmetry": 0.64, "isotope": "17O", "quadrupole_coupling_size_MHz": 3.45, "highest_NQR_line_MHz": 0.968}}}, "ground_state": {"method": "r²SCAN+U", "program": "our DFT code", "energy_above_hull_meV_per_atom": 26, "magnetic_order": "ferromagnetic"}, "notes_on_the_results": {"notes": ["By Löwdin's projections, Mn's d orbitals hold 4.99 electrons, and dxy + dx²−y² − (dxz + dyz)/2 − dz² is −0.04, with z along the axis of Vzz. These counts move charge from anions to cations, so they compare only between sites with like neighbours, and to about 0.03 electron. A positive imbalance makes Vzz more positive, but uneven p orbitals, which aren't counted, often outweigh it.", "Where the asymmetry is near 1, Vzz's sign and axis say little.", "The remaining notes are on the crystal's structure and ground state.", "The crystal's relaxation began in space group P-1 with 20 atoms in the primitive cell, and didn't keep that symmetry.", "The electrons with a U may settle in several states, and this is the lowest that a search found in this cell."]}, "run_times": {"this_property": ["Our DFT code, r²SCAN+U single point with electric field gradients (80 atoms, 384 k-points, spin-polarised): 14 min on 32 vCPUs (AMD EPYC).", "Our DFT code, r²SCAN+U single point (80 atoms, 384 k-points, spin-polarised): 51 min on 32 vCPUs (Intel Xeon).", "Together these used 34 vCPU-hours."]}}